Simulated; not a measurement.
{"formula": "La8NiIr5", "space_group": "I-4", "property": "Bader charges", "method": {"name": "r²SCAN, with Bader's analysis of the density", "program": "our DFT code", "known_error": "In our tests on over 100 crystals, our DFT code's and VASP's mean charges of an element differed by 0.01 e in the median, and by about 0.3 e at most, in perchlorates, where our DFT code's match a calculation with all the electrons."}, "notes": ["A Bader charge is not an oxidation state: in a salt it's usually smaller, and in an alloy it also counts how the atoms share the space.", "Our own script averages the atoms' charges, and gives any maximum of the density on a bond between two like atoms of a non-metal or metalloid to those atoms.", "Electrons between the atoms, as in an electride, count as an atom's unless the density has a maximum there.", "The values leave out spin–orbit coupling."], "values": {"mean_charges_e": {"La": 1.31, "Ni": -1.31, "Ir": -1.84}, "mean_basin_volumes_Å3": {"La": 22.6, "Ni": 25.8, "Ir": 31.1}}, "structure": {"cell": {"a": 8.984, "c": 8.983}, "sites": [["La", "8g", 0.057, 0.3071, 0.9313], ["La", "8g", 0.0576, 0.1954, 0.3218], ["Ni", "2a", 0, 0, 0], ["Ir", "2c", 0, 0.5, 0.25], ["Ir", "8g", 0.1295, 0.2518, 0.6265]], "relaxed_in": "r²SCAN", "starting_structure": "a calculated one from the Alexandria database"}, "ground_state": {"method": "r²SCAN", "program": "our DFT code", "energy_above_hull_meV_per_atom": 12, "magnetic_order": "none"}, "run_times": {"this_property": ["Our DFT code, r²SCAN single point with Bader charges (14 atoms, 256 k-points): 35 s on 16 vCPUs (AMD EPYC)."]}}